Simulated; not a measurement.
{"formula": "RbCeCdTe3", "space_group": "Cmcm", "property": "altermagnetism and spin splitting", "method": {"name": "r²SCAN+rVV10", "program": "dft", "known_error": "Its classing of a given order agreed with a second analysis for all 137 antiferromagnets in our tests, so it is as sure as the calculated order and structure."}, "notes": ["The values leave out spin–orbit coupling.", "The remaining notes are on the crystal's structure and ground state.", "r²SCAN leaves the 4f electron of trivalent Ce at the Fermi level, which can make an insulator a metal. A partly filled 4f shell has several states in r²SCAN, and a calculation can end in one that is up to 0.1 eV per atom above the lowest.", "r²SCAN+rVV10 can choose the wrong magnetic order, or give one to a crystal that really has none."], "caution": "The crystal's structure or ground state is in some doubt; see the notes after the results.", "structure": {"cell": {"a": 4.613, "b": 15.912, "c": 12.066}, "sites": [["Rb", "4c", 0, 0.2496, 0.25], ["Ce", "4a", 0, 0, 0], ["Cd", "4c", 0, 0.5372, 0.25], ["Te", "4c", 0, 0.9281, 0.25], ["Te", "8f", 0, 0.3663, 0.5558]], "relaxed_in": "r²SCAN+rVV10", "starting_structure": "a calculated one from the Open Quantum Materials Database"}, "values": {"is_altermagnet": false, "largest_spin_moment_within_a_sphere_μB": 1.05, "best_other_order_less_best_altermagnet_meV_per_magnetic_atom": -0.9}, "ground_state": {"method": "r²SCAN+rVV10", "program": "dft", "energy_above_hull_meV_per_atom": 0, "magnetic_order": "antiferromagnetic"}, "notes_on_the_results": {"notes": ["In the calculated order, spins are opposed in all of the Ce–Ce pairs at 4.61 Å and in all at 6.03 Å. The real crystal's pattern can be another.", "It isn't an altermagnet, since a translation takes one spin's atoms to the other's, which makes the two spins' bands the same at every k-point. Of the orders that were searched, the best altermagnet lies 0.9 meV per Ce higher. That compares the best order of each sort on the structure and k-points of the search's rougher runs, and so leaves out what each gains by relaxing.", "The remaining notes are on the crystal's structure and ground state.", "Beside the open 4f shell of trivalent Ce, the gap in r²SCAN+rVV10 usually opens at the 4f levels, and one of this size was typically a third of HSE06's in our tests."]}}